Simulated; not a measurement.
{"formula": "GePH", "space_group": "Cmc2_1", "property": "effective masses", "method": {"name": "r²SCAN+rVV10 without spin–orbit coupling or phonons, as the bare bands' conductivity masses, averaged over each edge's carriers at 300 K", "program": "The DFT code and BoltzTraP2 26.3.1", "known_error": "In our tests against HSE06 with spin–orbit coupling, r²SCAN's mean masses were 8% off for the electrons of 12 semiconductors and 13% off for the holes of nine, which were mostly too light."}, "notes": ["The layers lie in the ac plane.", "A carrier's mass is the harmonic mean over directions.", "The distance to the next band is the least at one k-point, among the states within 0.1 eV of the edge.", "Coordinates of k are in the reciprocal axes of the conventional cell.", "The remaining notes are on the crystal's structure and ground state.", "The gap in r²SCAN+rVV10 is typically 20 to 30% too narrow, by our tests."], "structure": {"cell": {"a": 3.669, "b": 11.372, "c": 4.955}, "sites": [["Ge", "4a", 0, 0.1241, 0], ["P", "4a", 0, 0.3154, 0.2179], ["H", "4a", 0, 0.4046, 0.0173]], "relaxed_in": "r²SCAN+rVV10", "starting_structure": "a calculated one from the Alexandria database"}, "values": {"electron_mass_mₑ": 0.29, "electron_masses_by_direction_mₑ": {"along c": 0.23, "along a": 0.25, "along b": 0.49}, "electron_mass_within_layers_mₑ": 0.24, "electron_density_of_states_mass_mₑ": 0.31, "effective_density_of_conduction_states_at_300_K_per_cm3": 4.4e+18, "conduction_bottom_at": "Γ", "distance_to_the_next_conduction_band_eV": 1.52, "hole_mass_mₑ": 0.81, "hole_masses_by_direction_mₑ": {"along c": 0.42, "along b": 1.0, "along a": 2.6}, "hole_mass_within_layers_mₑ": 0.73, "hole_density_of_states_mass_mₑ": 3.0, "effective_density_of_valence_states_at_300_K_per_cm3": 1.3e+20, "valence_top_at": "near k = (0.24, 0.03, 0)", "distance_to_the_next_valence_band_eV": 0.37}, "ground_state": {"method": "r²SCAN+rVV10", "program": "dft", "energy_above_hull_meV_per_atom": 72, "magnetic_order": "none"}, "run_times": {"this_property": ["r²SCAN+rVV10 single point with band energies, 3 runs (6 atoms, 96 k-points): from 6 s (bands at 1 k-point) to 12 s (bands at 99 k-points) on 4 vCPUs (Intel Xeon), summing to 25 s.", "r²SCAN+rVV10 single point with band energies, 4 runs (6 atoms, 96 k-points): from 3 s (bands at 254 k-points) to 9 s (bands at 320 k-points) on 16 vCPUs, summing to 28 s.", "BoltzTraP2, band interpolation and Boltzmann transport (6 atoms, 3 bands, 633 irreducible k-points): 37 s on 4 vCPUs (AMD EPYC).", "Together these used 12 vCPU-minutes."]}}